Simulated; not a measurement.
{"formula": "Mg3Rh4Sb", "space_group": "R-3m", "property": "surface energy and work function", "of": {"face": "(1 0 -1 1)", "termination": "half a plane of Mg, with Rh at 0.48 Å, Mg at 0.96 Å, Rh at 1.42 Å and Sb at 1.88 Å beneath it as cut"}, "method": {"name": "r²SCAN on a slab", "program": "dft", "known_error": "In our r²SCAN tests, work functions were 0.2 eV too low on average and up to 0.7 (37 faces of 16 crystals), and five elements' mean surface energies within 21% of measurement; compounds' are untested."}, "notes": ["The surface stress is rough: in our test on one face of a metal, it went from 0.8 to 1.9 N/m with the mesh and the thickness.", "The cut leaves half of one plane on each side, and a face that ends in a whole plane can have very different values.", "The cut breaks 31.1 Mg–Rh (2.65 to 2.76 Å), 12.4 Rh–Rh (3.05 to 3.11 Å), 9.3 Mg–Mg (3.06 Å) and 6.2 Rh–Sb (2.68 Å) bonds per nm², for the two new faces together.", "The slab is bare and stoichiometric. A learned potential (PET-OMat) chose its cut and starting positions, from which r²SCAN relaxed it. A reconstruction may have been missed, and no other thickness was tried.", "The values leave out spin–orbit coupling."], "caution": "The crystal's structure or ground state is in some doubt; see the notes after the results.", "values": {"surface_energy_J_per_m2": 1.9, "work_function_eV": 3.85, "tensile_surface_stress_averaged_over_directions_N_per_m": 1.3, "outer_atoms_move_out_from_slab_middle_A": {"Mg": -0.04}}, "structure": {"cell": {"a": 4.41, "c": 21.556}, "sites": [["Mg", "3a", 0, 0, 0], ["Mg", "6c", 0, 0, 0.2549], ["Rh", "6c", 0, 0, 0.1278], ["Rh", "6c", 0, 0, 0.378], ["Sb", "3b", 0, 0, 0.5]], "relaxed_in": "r²SCAN", "starting_structure": "a calculated one from the Alexandria database", "slab": {"atoms": 48, "thickness_A": 11.3, "surface_cell": {"a": 4.41, "b": 14.59, "gamma": 90.0}}}, "ground_state": {"method": "r²SCAN", "program": "dft", "energy_above_hull_meV_per_atom": 14, "magnetic_order": "none"}, "notes_on_the_results": {"notes": ["Another cut of this face gives 1.91 J/m², as the mean of its two sides.", "The remaining notes are on the crystal's structure and ground state.", "The crystal lies 14 meV per atom above another structure of this formula, one from our own calculations in space group Im-3m."]}, "run_times": {"this_property": ["The learned potential PET-OMat, first guess at the structure, which DFT may not use (8 atoms): 10 s on 4 vCPUs (Intel Xeon).", "The learned potential PET-OMat, screening and relaxations of candidate slabs, 3 runs (at most 112 atoms): from 27 s (1 face) to 1.8 min (15 faces) on 16 vCPUs (Intel Xeon), summing to 2.8 min.", "r²SCAN relaxation in a fixed cell, 4 runs (cell with vacuum): from 42 s (40 atoms, 25 k-points, 4 steps) to 2.2 min (48 atoms, 27 k-points, 5 steps) on 16 vCPUs (Intel Xeon), summing to 6.1 min.", "r²SCAN relaxation in a fixed cell (16 atoms, 81 k-points, cell with vacuum, 4 steps): 41 s on 4 vCPUs (Intel Xeon 6975P-C).", "r²SCAN single point, 7 runs: from 40 s (32 atoms, 104 k-points, cell with vacuum) to 2.3 min (16 atoms, 936 k-points) on 16 vCPUs, summing to 10 min.", "r²SCAN single point, 3 runs: from 48 s (16 atoms, 169 k-points, cell with vacuum) to 95 s (8 atoms, 1,920 k-points) on 4 vCPUs (Intel Xeon 6975P-C), summing to 3.3 min.", "Together these used 5.3 vCPU-hours.", "These runs were for 5 cuts of its faces together."]}}